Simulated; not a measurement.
{"series": "Capture at the (+2/+1) level of defects on a site of O in bixbyite Y₂O₃", "what_changes": "the atom that is put in", "about": "These values are gathered from the members' own records, and the series may have further members that aren't given here. A pair of members is compared in the methods that have both. The methods disagree on it if two put it in opposite orders, each by more than any stated margin, and it's otherwise too close to tell if one is within that margin. Signs are counted likewise. A percentage is null where the mean size is within the margin. Agreement between methods doesn't show that they're right.", "quantities": [{"quantity": "the level above the valence band, in eV", "methods_and_checks": ["DFT, in supercells of 120 to 224 sites, with the screened hybrid HSE06, r²SCAN with 1/ε∞ of exact exchange (DD-r²SCAN), the middle-range hybrid HISS and plain r²SCAN. Each has its own band edges and its own curves, along the line between the two charges' minima. A small v is a vacancy. HSE06's levels passed their lab check, missing 55 measured ones, mostly in Si, Ge and GaN, by 0.13 eV on average (10% of the gap), while HISS's and r²SCAN's failed it. HSE06's differences within a host missed by 0.14 eV, nearly their own mean size, its only three in oxides were about 0.4 eV too shallow, and no gate oxide or silicon nitride was checked."], "members": [{"member": "v_O", "HSE06": 3.05, "DD-r²SCAN": 3.65, "HISS": 3.6, "r²SCAN": 2.25}, {"member": "N_O", "note": "+1 is never the stable charge. Its own record has further notes.", "HSE06": 2.06, "DD-r²SCAN": 2.79, "HISS": 2.66, "r²SCAN": 1.23}], "agreement": {"margin": 0.03, "all methods": {"on_each_member's_sign": {"agree": 2, "disagree": 0}, "on_each_pair's_order": {"agree": 1, "disagree": 0}}, "DD-r²SCAN against HSE06": {"on_each_member's_sign": {"agree": 2, "disagree": 0}, "on_each_pair's_order": {"agree": 1, "disagree": 0}, "mean_difference": 0.665, "mean_absolute_difference_as_percent_of_the_mean_size": 26.0, "mean_absolute_difference_in_changes_between_members_as_percent_of_their_mean_size": 13.1}, "HISS against HSE06": {"on_each_member's_sign": {"agree": 2, "disagree": 0}, "on_each_pair's_order": {"agree": 1, "disagree": 0}, "mean_difference": 0.575, "mean_absolute_difference_as_percent_of_the_mean_size": 22.5, "mean_absolute_difference_in_changes_between_members_as_percent_of_their_mean_size": 5.1}, "r²SCAN against HSE06": {"on_each_member's_sign": {"agree": 2, "disagree": 0}, "on_each_pair's_order": {"agree": 1, "disagree": 0}, "mean_difference": -0.815, "mean_absolute_difference_as_percent_of_the_mean_size": 31.9, "mean_absolute_difference_in_changes_between_members_as_percent_of_their_mean_size": 3.0}}}, {"quantity": "the mean of the two charges' relaxation energies, in eV", "methods_and_checks": ["DFT, in supercells of 120 to 224 sites, with the screened hybrid HSE06, r²SCAN with 1/ε∞ of exact exchange (DD-r²SCAN), the middle-range hybrid HISS and plain r²SCAN. Each has its own band edges and its own curves, along the line between the two charges' minima. A small v is a vacancy. These missed their lab check: 20 in HSE06, mostly in GaN, were too large by 0.17 eV on average (53% of their mean), as an offset and not a factor, though changes within a host were good to 28%."], "members": [{"member": "v_O", "HSE06": 1.03, "DD-r²SCAN": 1.07, "HISS": 1.1, "r²SCAN": 0.97}, {"member": "N_O", "note": "+1 is never the stable charge. Its own record has further notes.", "HSE06": 1.31, "DD-r²SCAN": 1.36, "HISS": 1.38, "r²SCAN": 1.21}], "agreement": {"margin": 0.03, "all methods": {"on_each_member's_sign": {"agree": 2, "disagree": 0}, "on_each_pair's_order": {"agree": 1, "disagree": 0}}, "DD-r²SCAN against HSE06": {"on_each_member's_sign": {"agree": 2, "disagree": 0}, "on_each_pair's_order": {"agree": 1, "disagree": 0}, "mean_difference": 0.045, "mean_absolute_difference_as_percent_of_the_mean_size": 3.8, "mean_absolute_difference_in_changes_between_members_as_percent_of_their_mean_size": 3.6}, "HISS against HSE06": {"on_each_member's_sign": {"agree": 2, "disagree": 0}, "on_each_pair's_order": {"agree": 1, "disagree": 0}, "mean_difference": 0.07, "mean_absolute_difference_as_percent_of_the_mean_size": 6.0, "mean_absolute_difference_in_changes_between_members_as_percent_of_their_mean_size": 0.0}, "r²SCAN against HSE06": {"on_each_member's_sign": {"agree": 2, "disagree": 0}, "on_each_pair's_order": {"agree": 1, "disagree": 0}, "mean_difference": -0.08, "mean_absolute_difference_as_percent_of_the_mean_size": 6.8, "mean_absolute_difference_in_changes_between_members_as_percent_of_their_mean_size": 14.3}}}, {"quantity": "the classical barrier to capturing an electron, in eV, where the level is in the gap and the curves give one under 2.5", "methods_and_checks": ["DFT, in supercells of 120 to 224 sites, with the screened hybrid HSE06, r²SCAN with 1/ε∞ of exact exchange (DD-r²SCAN), the middle-range hybrid HISS and plain r²SCAN. Each has its own band edges and its own curves, along the line between the two charges' minima. A small v is a vacancy. These missed their lab check: half of 16 in HSE06 were 0.12 to 2.3 eV where the measured activation energy is under 0.09, so a high one doesn't show that the real capture is slow."], "members": [{"member": "v_O", "note": "DD-r²SCAN's and r²SCAN's rest on an extended curve."}, {"member": "N_O", "note": "+1 is never the stable charge. Its own record has further notes."}]}, {"quantity": "the classical barrier to capturing a hole, in eV, where the level is in the gap and the curves give one under 2.5", "methods_and_checks": ["DFT, in supercells of 120 to 224 sites, with the screened hybrid HSE06, r²SCAN with 1/ε∞ of exact exchange (DD-r²SCAN), the middle-range hybrid HISS and plain r²SCAN. Each has its own band edges and its own curves, along the line between the two charges' minima. A small v is a vacancy. These missed their lab check: half of 16 in HSE06 were 0.12 to 2.3 eV where the measured activation energy is under 0.09, so a high one doesn't show that the real capture is slow."], "members": [{"member": "v_O", "HSE06": 1.19, "DD-r²SCAN": 1.89, "HISS": 1.69, "r²SCAN": 0.51}, {"member": "N_O", "note": "+1 is never the stable charge. Its own record has further notes.", "r²SCAN": 0.0}]}]}